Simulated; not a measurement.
{"formula": "Pt3GaB", "space_group": "R32", "property": "Bader charges", "method": {"name": "r²SCAN, with Bader's analysis of the density", "program": "our DFT code", "known_error": "In our tests on over 100 crystals, our DFT code's and VASP's mean charges of an element differed by 0.01 e in the median, and by about 0.3 e at most, in perchlorates, where our DFT code's match a calculation with all the electrons."}, "notes": ["A Bader charge is not an oxidation state: in a salt it's usually smaller, and in an alloy it also counts how the atoms share the space.", "Our own script averages the atoms' charges, and gives any maximum of the density on a bond between two like atoms of a non-metal or metalloid to those atoms.", "Electrons between the atoms, as in an electride, count as an atom's unless the density has a maximum there.", "The values leave out spin–orbit coupling."], "values": {"mean_charges_e": {"Pt": -0.44, "Ga": 0.86, "B": 0.47}, "mean_basin_volumes_Å3": {"Pt": 18.2, "Ga": 12.6, "B": 6.0}}, "structure": {"cell": {"a": 5.584, "c": 16.287}, "sites": [["Pt", "18f", 0.0025, 0.44, 0.0861], ["Ga", "6c", 0, 0, 0.1123], ["B", "6c", 0, 0, 0.3324]], "relaxed_in": "r²SCAN", "starting_structure": "a calculated one from the Alexandria database"}, "ground_state": {"method": "r²SCAN", "program": "our DFT code", "energy_above_hull_meV_per_atom": 10, "magnetic_order": "none"}, "run_times": {"this_property": ["Our DFT code, r²SCAN single point with Bader charges (10 atoms, 675 k-points): 48 s on 4 vCPUs (AMD EPYC)."]}}